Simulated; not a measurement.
{"material": "amorphous SiO₂/largely crystalline HfO₂ with an oxide layer of 75% Y and 25% Sc", "family": "dipole layers between amorphous silica and largely crystalline hafnia", "design": {"dopant": "Y", "codopant": "Sc", "share": 25}, "added_cations_1e14_per_cm2": {"Sc": 1.81, "Y": 5.44}, "method": "Learned potentials made this structure. NEP89 quenched the two films, and PET-MAD relaxed them, and then, with every mass set to 25 u, melted the middle of the stack at 5000 K, held it at 3200 K for 4.5 ps, cooled it to 1400 K in 9 ps and then to 100 K, and relaxed it. r²SCAN at 500 eV (PAW, Γ point, dipole correction) then relaxed it for up to 12 steps, towards 0.12 eV/Å. Atoms tagged 0 stayed where the potentials put them, and those tagged 2 moved as one body. The undoped stacks' and crystalline oxides' values were calculated beforehand in the DFT code, with the same PAW files. A threshold shift is the vacuum step of a blank, which is the same stack with a layer of HfO₂, less this stack's.", "check_against_measurements": "This method missed its check: for six elements, differences between mean shifts were 0.32 V off, where 0.25 was allowed and predicting no change gives 0.44. That supports a large change's direction, and not its size. The other quantities are unchecked. Measured with Sc alone, in other stacks: −0.05 V for a whole film of its oxide, with fixed charge taken out (Adachi et al., ECS Transactions 11(4), 157, 2007). Measured with Y alone, in other stacks: −0.14 V for 0.1 nm of its oxide, and −0.22 V for 0.7 nm (Zheng et al., IEEE Transactions on Electron Devices, 2022).", "limits": "There is no silicon channel, gate metal or fixed charge, and the layer was put at the interface by hand. The potentials have no explicit long-range electrostatics. PET-MAD's energies favour large dipoles more than r²SCAN's do, so it probably exaggerates differences between layers. The slab's free faces can set its gap. The melt's height is fixed by an assumed volume for each oxide, which the added thickness mostly repeats.", "note": "This is one small glass. Its step scatters from glass to glass by 0.6 to 1.2 V, depending on the layer, so only the mean of many is a prediction. A state's shares are as the DFT code divides it among the atoms, and another division would give other shares.", "zero_of_the_shifts": "The blank only adds HfO₂ to HfO₂, which should shift nothing, yet its vacuum step lies 0.26 ± 0.05 V from that of the stack with no layer, for an unknown cause. So the zero of these shifts is unsure by about that much, and those from the blank were mostly more negative than the measured ones.", "threshold_shift_of_all_cells_V": {"mean": -0.371, "standard_error": 0.071, "cells": 128, "mean_from_the_stack_with_no_layer": -0.106}, "r2SCAN": {"vacuum_step_hafnia_less_silica_eV": -2.329, "slab_gap_eV": 3.776, "highest_filled_state_shares": {"O": 0.95, "Si": 0.04, "Hf": 0.0, "Y": 0.01, "Sc": 0.0}, "lowest_empty_state_shares": {"O": 0.39, "Si": 0.0, "Hf": 0.58, "Y": 0.0, "Sc": 0.02}, "threshold_shift_V": 0.471, "largest_force_left_eV_per_angstrom": 0.08, "dopants": {"Sc": {"effective_coordination_number": 4.94, "oxygen_bond_angstrom": 2.1, "share_of_its_oxygens_on_Si": 0.5, "share_of_its_oxygens_on_Hf": 0.6}, "Y": {"effective_coordination_number": 4.96, "oxygen_bond_angstrom": 2.26, "share_of_its_oxygens_on_Si": 0.74, "share_of_its_oxygens_on_Hf": 0.33}}, "Si_O_Si_bridges": 38, "oxygens_on_one_Si": 20, "O_O_bonds": 0}, "structure_from_the_learned_potentials": {"cell_angstrom": [10.5, 10.5, 29.0], "elements": "O O Si O Si O O O O O Si Si O O O O O O O Si O O Si O O O O O Si O O O O Si O Si O Si O O Si O O O Si O O O Si O Si Si Si Si Si O O O O O O O O O Si Si Si Si O Si O Si Hf O O O Hf Hf O O O O O O Hf Hf O O O O O O O O O O O O O O O Hf Hf O O Hf Hf O O Hf Hf O O O Hf O O Hf Hf Hf O Hf O O O O O Hf O O Hf Hf O Hf O O O O Hf Hf O O Hf Hf Y Y O O O Sc O Y O O O O O Sc O Y Y Y O O", "tags": "00010011011110000011101100110101000001010110010010111111110011111000000011221221212122212111122122222211211112222122112211212112221121111212111211111111111111111111", "positions_angstrom": [[3.497, 2.172, 6.225], [4.709, 10.22, 8.552], [0.591, 2.062, 8.587], [7.475, 2.606, 9.115], [2.102, 1.363, 6.235], [1.678, 7.81, 5.127], [0.796, 1.861, 10.161], [4.879, 3.032, 12.998], [9.574, 1.588, 8.243], [8.587, 0.608, 10.489], [6.09, 3.37, 9.109], [9.929, 3.828, 14.31], [5.677, 3.426, 10.703], [1.025, 2.388, 5.57], [9.637, 4.157, 6.318], [4.038, 8.484, 5.779], [7.383, 0.137, 8.194], [5.687, 0.768, 6.385], [4.238, 6.06, 10.586], [0.067, 6.0, 12.125], [5.689, 4.491, 17.907], [10.448, 8.305, 8.86], [4.371, 10.257, 10.126], [8.59, 3.213, 15.03], [1.365, 6.654, 7.508], [8.922, 6.267, 7.939], [8.234, 7.969, 10.061], [4.571, 8.702, 10.566], [2.509, 8.99, 5.885], [0.954, 10.259, 11.996], [2.26, 10.498, 5.36], [2.844, 0.22, 10.277], [4.19, 7.248, 8.156], [8.236, 1.189, 9.062], [9.948, 6.637, 5.592], [6.011, 10.142, 7.526], [7.526, 5.428, 5.898], [3.914, 7.383, 9.785], [5.747, 3.474, 6.3], [4.23, 6.066, 13.92], [4.978, 2.168, 6.84], [0.24, 4.444, 15.598], [6.105, 2.403, 19.305], [4.911, 2.234, 8.483], [9.001, 5.64, 6.447], [4.202, 6.304, 16.397], [5.216, 6.1, 6.26], [1.629, 1.094, 7.784], [1.832, 2.294, 13.665], [0.963, 3.523, 7.947], [5.237, 6.393, 15.136], [9.322, 7.101, 9.311], [6.947, 0.176, 13.55], [5.632, 2.198, 11.826], [10.256, 7.783, 14.67], [2.308, 7.749, 9.777], [10.014, 6.205, 10.588], [2.253, 0.997, 14.495], [6.573, 4.87, 8.353], [2.074, 9.091, 7.438], [8.008, 9.68, 12.967], [5.2, 0.831, 11.057], [2.312, 2.069, 12.116], [6.897, 1.68, 12.788], [1.682, 0.921, 11.133], [6.244, 4.941, 6.746], [4.938, 7.596, 6.788], [1.471, 7.997, 8.433], [6.199, 8.6, 7.06], [1.042, 6.544, 5.909], [1.518, 5.007, 5.625], [0.704, 3.779, 6.345], [9.806, 9.488, 19.725], [5.412, 10.202, 13.867], [6.3, 6.522, 22.058], [9.8, 3.999, 21.868], [6.484, 4.305, 19.759], [8.05, 5.406, 22.35], [8.046, 9.286, 23.803], [6.405, 6.937, 18.291], [6.3, 3.997, 21.866], [8.116, 5.282, 20.295], [2.799, 6.521, 22.059], [0.563, 1.832, 16.644], [4.549, 5.407, 22.35], [1.048, 0.159, 22.335], [8.053, 6.847, 23.87], [4.643, 10.223, 20.148], [9.799, 1.278, 22.05], [3.547, 9.257, 15.699], [0.544, 3.032, 18.943], [2.343, 3.78, 13.955], [7.381, 0.573, 15.102], [4.547, 9.286, 23.807], [4.55, 6.846, 23.873], [0.987, 5.387, 20.23], [6.297, 9.25, 21.854], [4.548, 4.033, 23.819], [9.8, 6.524, 22.048], [4.547, 1.591, 23.864], [9.8, 9.253, 21.852], [6.3, 7.996, 23.44], [4.476, 2.898, 17.645], [2.842, 7.464, 18.325], [2.799, 9.247, 21.853], [9.803, 6.254, 19.407], [1.299, 1.08, 18.315], [0.683, 8.062, 19.618], [8.672, 5.024, 17.865], [1.048, 5.407, 22.348], [9.8, 7.994, 23.435], [1.05, 4.033, 23.82], [1.049, 1.59, 23.866], [0.893, 0.253, 20.188], [2.799, 7.996, 23.44], [2.798, 1.274, 22.048], [7.888, 10.44, 19.968], [7.027, 0.971, 18.325], [9.799, 2.74, 23.448], [6.299, 2.739, 23.446], [3.008, 2.117, 18.847], [3.131, 9.006, 19.801], [8.048, 4.032, 23.822], [4.203, 3.452, 15.825], [2.798, 3.997, 21.864], [4.613, 5.03, 20.184], [10.348, 9.858, 17.772], [4.548, 0.158, 22.334], [1.044, 6.846, 23.87], [6.299, 1.274, 22.052], [6.471, 8.595, 19.635], [2.174, 3.871, 19.706], [8.049, 1.591, 23.868], [4.456, 6.236, 18.425], [2.972, 4.614, 18.04], [8.544, 1.79, 17.459], [8.49, 7.892, 19.598], [1.048, 9.285, 23.806], [5.388, 9.689, 15.829], [8.049, 0.16, 22.335], [6.465, 5.287, 15.275], [4.681, 7.684, 19.958], [1.23, 8.193, 17.42], [2.799, 2.74, 23.444], [2.209, 9.484, 14.008], [3.566, 4.846, 12.201], [2.449, 9.931, 18.13], [10.248, 7.417, 13.033], [9.779, 4.833, 13.035], [7.674, 6.313, 16.647], [0.02, 9.424, 14.738], [9.313, 9.357, 11.334], [0.195, 6.555, 17.674], [9.003, 7.274, 15.512], [1.625, 5.75, 12.155], [6.047, 7.796, 15.434], [0.154, 2.386, 13.83], [9.816, 3.454, 17.25], [5.556, 1.362, 16.831], [9.583, 0.825, 15.442], [6.198, 3.003, 14.837], [2.471, 5.072, 15.644], [1.269, 7.405, 15.34], [6.37, 9.578, 17.846]]}, "structure_after_r2SCAN": {"cell_angstrom": [10.5, 10.5, 29.0], "elements": "O O Si O Si O O O O O Si Si O O O O O O O Si O O Si O O O O O Si O O O O Si O Si O Si O O Si O O O Si O O O Si O Si Si Si Si Si O O O O O O O O O Si Si Si Si O Si O Si Hf O O O Hf Hf O O O O O O Hf Hf O O O O O O O O O O O O O O O Hf Hf O O Hf Hf O O Hf Hf O O O Hf O O Hf Hf Hf O Hf O O O O O Hf O O Hf Hf O Hf O O O O Hf Hf O O Hf Hf Y Y O O O Sc O Y O O O O O Sc O Y Y Y O O", "tags": "00010011011110000011101100110101000001010110010010111111110011111000000011221221212122212111122122222211211112222122112211212112221121111212111211111111111111111111", "positions_angstrom": [[3.497, 2.172, 6.225], [4.709, 10.22, 8.552], [0.591, 2.062, 8.587], [7.472, 2.606, 9.107], [2.102, 1.363, 6.235], [1.678, 7.81, 5.127], [0.793, 1.872, 10.157], [4.701, 3.051, 12.896], [9.574, 1.588, 8.243], [8.567, 0.634, 10.499], [6.092, 3.374, 9.085], [9.693, 3.857, 14.122], [5.642, 3.456, 10.658], [1.025, 2.388, 5.57], [9.637, 4.157, 6.318], [4.038, 8.484, 5.779], [7.383, 0.137, 8.194], [5.687, 0.768, 6.385], [4.18, 6.025, 10.528], [-0.088, 6.014, 12.03], [5.309, 4.672, 17.672], [10.448, 8.305, 8.86], [4.339, 10.234, 10.11], [8.356, 3.286, 14.885], [1.365, 6.654, 7.508], [8.922, 6.267, 7.939], [8.187, 7.981, 10.008], [4.576, 8.686, 10.561], [2.509, 8.99, 5.885], [0.839, 10.2, 11.912], [2.26, 10.498, 5.36], [2.795, 0.147, 10.263], [4.19, 7.248, 8.156], [8.236, 1.189, 9.062], [9.948, 6.637, 5.592], [6.011, 10.142, 7.526], [7.526, 5.428, 5.898], [3.906, 7.383, 9.771], [5.747, 3.474, 6.3], [4.001, 6.176, 13.692], [4.978, 2.168, 6.84], [-0.026, 4.56, 15.38], [5.735, 2.595, 19.078], [4.911, 2.234, 8.483], [9.001, 5.64, 6.447], [3.912, 6.471, 16.145], [5.216, 6.1, 6.26], [1.629, 1.094, 7.784], [1.599, 2.29, 13.609], [0.963, 3.523, 7.947], [4.982, 6.501, 14.916], [9.295, 7.129, 9.266], [6.772, 0.242, 13.464], [5.525, 2.237, 11.758], [10.008, 7.826, 14.49], [2.307, 7.765, 9.779], [9.959, 6.178, 10.48], [1.923, 1.02, 14.524], [6.573, 4.87, 8.353], [2.074, 9.091, 7.438], [7.876, 9.757, 12.941], [5.134, 0.85, 11.012], [2.237, 1.93, 12.144], [6.779, 1.758, 12.743], [1.621, 0.854, 11.091], [6.244, 4.941, 6.746], [4.938, 7.596, 6.788], [1.471, 7.997, 8.433], [6.199, 8.6, 7.06], [1.042, 6.544, 5.909], [1.518, 5.007, 5.625], [0.704, 3.779, 6.345], [9.408, 9.691, 19.45], [5.223, 10.28, 13.687], [5.881, 6.718, 21.797], [9.381, 4.195, 21.607], [6.086, 4.501, 19.506], [7.63, 5.603, 22.089], [7.626, 9.482, 23.543], [6.043, 7.086, 18.096], [5.881, 4.194, 21.606], [7.705, 5.488, 20.049], [2.38, 6.718, 21.799], [0.219, 2.022, 16.451], [4.13, 5.604, 22.089], [0.629, 0.355, 22.075], [7.634, 7.043, 23.609], [4.197, 10.435, 19.906], [9.38, 1.475, 21.789], [3.338, 9.319, 15.546], [0.194, 3.245, 18.726], [2.097, 3.787, 13.812], [7.129, 0.595, 15.049], [4.128, 9.483, 23.547], [4.13, 7.042, 23.612], [0.604, 5.598, 19.979], [5.877, 9.446, 21.594], [4.128, 4.229, 23.558], [9.38, 6.721, 21.787], [4.128, 1.787, 23.604], [9.38, 9.449, 21.592], [5.881, 8.193, 23.18], [4.119, 3.076, 17.407], [2.453, 7.639, 18.058], [2.38, 9.444, 21.593], [9.405, 6.433, 19.18], [0.946, 1.307, 18.121], [0.312, 8.293, 19.374], [8.32, 5.195, 17.652], [0.629, 5.603, 22.088], [9.38, 8.191, 23.174], [0.631, 4.229, 23.56], [0.63, 1.787, 23.606], [0.454, 0.475, 19.944], [2.38, 8.192, 23.18], [2.379, 1.47, 21.788], [7.491, 10.616, 19.756], [6.659, 1.162, 18.114], [9.38, 2.937, 23.187], [5.88, 2.936, 23.186], [2.644, 2.327, 18.629], [2.729, 9.176, 19.546], [7.629, 4.229, 23.562], [3.932, 3.632, 15.6], [2.378, 4.194, 21.604], [4.178, 5.204, 19.923], [9.915, 10.06, 17.489], [4.128, 0.354, 22.074], [0.625, 7.042, 23.61], [5.88, 1.47, 21.791], [6.1, 8.747, 19.41], [1.825, 4.108, 19.444], [7.63, 1.787, 23.608], [4.071, 6.428, 18.162], [2.602, 4.812, 17.752], [8.202, 1.976, 17.325], [8.12, 8.081, 19.349], [0.628, 9.482, 23.546], [5.162, 9.783, 15.65], [7.63, 0.357, 22.074], [6.197, 5.389, 15.094], [4.29, 7.88, 19.699], [0.836, 8.373, 17.187], [2.38, 2.936, 23.184], [1.987, 9.531, 13.893], [3.389, 4.836, 12.077], [2.034, 10.119, 17.894], [10.011, 7.447, 12.874], [9.558, 4.843, 12.838], [7.344, 6.49, 16.429], [-0.193, 9.455, 14.623], [9.194, 9.345, 11.321], [-0.22, 6.766, 17.457], [8.723, 7.371, 15.296], [1.471, 5.822, 12.201], [5.824, 7.885, 15.244], [-0.084, 2.415, 13.662], [9.453, 3.624, 17.005], [5.246, 1.555, 16.601], [9.329, 0.829, 15.355], [5.964, 3.099, 14.733], [2.17, 5.254, 15.36], [1.013, 7.436, 15.155], [6.016, 9.742, 17.648]]}, "run_times": ["melt and quench of 2 cells with the learned potential PET-MAD, 64 runs (164 atoms): 2,374 to 6,176 s each on 4 vCPUs (AMD EPYC, Intel Xeon).", "r²SCAN relaxation, 128 runs (164 atoms): 116 to 1,543 s each on 16 vCPUs (AMD EPYC, Intel Xeon).", "HSE06 single point, 4 runs (164 atoms): 417 to 856 s each on 16 vCPUs (AMD EPYC, Intel Xeon)."]}